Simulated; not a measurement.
{"formula": "Li3Tb3ZrS8", "space_group": "R-3m", "property": "effective masses", "method": {"name": "r²SCAN without spin–orbit coupling or phonons, as the bare bands' conductivity masses, averaged over each edge's carriers at 300 K", "program": "Our DFT code and BoltzTraP2 26.3.1", "known_error": "We have no test with 4f electrons in the core, and in our tests against HSE06 with spin–orbit coupling, r²SCAN's mean masses were 8% off for the electrons of 12 semiconductors and 13% off for the holes of nine, which were mostly too light."}, "notes": ["A carrier's mass is the harmonic mean over directions.", "The distance to the next band is the least at one k-point, among the states within 0.1 eV of the edge.", "Real 4f levels, which are left out, can lie within the gap, and then take the place of a band edge.", "Coordinates of k are in the reciprocal axes of the conventional cell.", "The remaining notes are on the crystal's structure and ground state.", "Tb is calculated as trivalent, with its 4f electrons held in the core, so their moment and levels are left out. Its PAW file is pslibrary's, regenerated with an added f projector that was set by agreement with VASP.", "The gap in r²SCAN is typically 20 to 30% too narrow, by our tests."], "values": {"electron_mass_mₑ": 0.64, "electron_masses_by_direction_mₑ": {"in the ab plane": 0.52, "along c": 1.1}, "electron_density_of_states_mass_mₑ": 0.63, "effective_density_of_conduction_states_at_300_K_per_cm3": 1.3e+19, "conduction_bottom_at": "Γ", "distance_to_the_next_conduction_band_eV": 0.12, "hole_mass_mₑ": 1.1, "hole_masses_by_direction_mₑ": {"in the ab plane": 2.4, "along c": 0.5}, "hole_density_of_states_mass_mₑ": 3.2, "effective_density_of_valence_states_at_300_K_per_cm3": 1.4e+20, "valence_top_at": "near k = (0.11, 0.11, 0)", "distance_to_the_next_valence_band_eV": 0.05}, "structure": {"cell": {"a": 7.79, "c": 18.44}, "sites": [["Li", "9d", 0.5, 0, 0.5], ["Tb", "9e", 0.5, 0, 0], ["Zr", "3a", 0, 0, 0], ["S", "6c", 0, 0, 0.2496], ["S", "18h", 0.1574, 0.8426, 0.0802]], "relaxed_in": "r²SCAN", "starting_structure": "a calculated one from the Alexandria database"}, "ground_state": {"method": "r²SCAN", "program": "our DFT code", "energy_above_hull_meV_per_atom": 3, "magnetic_order_without_4f_moments": "none"}, "run_times": {"this_property": ["Our DFT code, r²SCAN single point with band energies, 2 runs (15 atoms, 3×3×3 k-mesh): 10 s (bands at 1 k-point) and 18 s (bands at 31 k-points) on 4 vCPUs (Intel Xeon).", "Our DFT code, r²SCAN single point with band energies, 4 runs (15 atoms, 3×3×3 k-mesh): from 8 s (bands at 122 k-points) to 15 s (bands at 320 k-points) on 16 vCPUs (Intel Xeon), summing to 50 s.", "BoltzTraP2, band interpolation and Boltzmann transport (15 atoms, 6 bands, 215 irreducible k-points): 4 s on 4 vCPUs (AMD EPYC).", "Together these used 15 vCPU-minutes."]}}